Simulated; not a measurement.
{"formula": "K3SiPo3", "space_group": "C2/m", "property": "Bader charges", "method": {"name": "r²SCAN+rVV10, with Bader's analysis of the density", "program": "our DFT code", "known_error": "In our tests on over 100 crystals, our DFT code's and VASP's mean charges of an element differed by 0.01 e in the median, and by about 0.3 e at most, in perchlorates, where our DFT code's match a calculation with all the electrons."}, "notes": ["A Bader charge is not an oxidation state: in a salt it's usually smaller, and in an alloy it also counts how the atoms share the space.", "Our own script averages the atoms' charges, and gives any maximum of the density on a bond between two like atoms of a non-metal or metalloid to those atoms.", "The values leave out spin–orbit coupling.", "The remaining notes are on the crystal's structure and ground state.", "Nearly all the compounds of Po from which the hull is built are copies of like elements' compounds, so a missing competing phase is likelier than usual.", "Without spin–orbit coupling, the gap in r²SCAN+rVV10 of a compound of Pb, Bi or Po can be far wider than the real one, as it is in PbTe and Bi₂Te₃.", "With spin–orbit coupling a gap in r²SCAN+rVV10 is usually too narrow, so it needn't be nearer the real one than the gap without."], "values": {"mean_charges_e": {"K": 0.78, "Si": 0.39, "Po": -0.91}, "mean_basin_volumes_Å3": {"K": 24.2, "Si": 19.5, "Po": 59.8}}, "structure": {"cell": {"a": 9.818, "b": 13.814, "c": 8.977, "beta": 116.81}, "sites": [["K", "4e", 0.25, 0.25, 0], ["K", "4h", 0, 0.1529, 0.5], ["K", "4i", 0.2981, 0, 0.3283], ["Si", "4i", 0.3934, 0, 0.864], ["Po", "4i", 0.1325, 0, 0.8839], ["Po", "8j", 0.1004, 0.3447, 0.3013]], "relaxed_in": "r²SCAN+rVV10", "starting_structure": "a guess, made by putting other elements into another crystal's structure, with its cell estimated from like compounds, by learned potentials and a fit to DFT's volumes"}, "ground_state": {"method": "r²SCAN+rVV10", "program": "our DFT code", "energy_above_hull_meV_per_atom": 0, "magnetic_order": "none"}, "run_times": {"this_property": ["Our DFT code, r²SCAN+rVV10 single point with Bader charges (14 atoms, 84 k-points): 29 s on 16 vCPUs (Intel Xeon)."]}}